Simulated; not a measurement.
{"step": "CH3NH* → CH2NH* + H*", "face": "β-Mo₂N(001)", "about": "Part of a network of reactions for the thermal atomic layer deposition of Mo2N on itself. The slab was cut from the crystal at rev-vdW-DF2's lattice (a = 4.244, c = 7.987 Å), and is 10.3 Å thick, with its lowest 67% of atoms held and Mo and N outermost. In rev-vdW-DF2 it had the lowest surface energy of 12 endings with the film's own formula, of 8 low-index faces that aren't polar, each in its smallest cell. In rev-vdW-DF2's tests of this slab with Cl, CO and an adatom, a finer k-mesh than the energies' moved an energy of adsorption by up to 0.03 eV (1.3%), a wider cell (where the site was the same) by 0.01 eV (0.4%), and more held layers by 0.01 eV (0.6%), where the percentages are of those energies' mean size. In rev-vdW-DF2 3.5% of the bulk crystal's phonon modes are imaginary, down to 125i cm⁻¹, so it may distort, though this slab didn't. By that functional's static energies this ending would take up more N wherever the film is stable, so a lone fragment here binds to a face that would probably be partly covered. Vibrations are taken on a rigid slab, so by the reduced mass the stretch of a bond to one of its N, other than H's, can be a quarter or more too low. The film is taken to be this form of the crystal, though it may grow in another, or be amorphous.", "method": "Plane-wave PAW DFT in our DFT code. rev-vdW-DF2 made the structures and vibrations, from starts that learned potentials proposed, and r²SCAN+rVV10, optB88-vdW and RPBE are single points on those structures. optB88-vdW is close kin to rev-vdW-DF2, so their agreement shows little, and RPBE has no dispersion, so it binds large fragments too weakly. A star marks what is adsorbed. Each fragment is alone in its cell on a clean face, where a film that grows is crowded and rough. Energies are electronic, with no zero-point energy unless they say so. The slab is Mo72N36, with its lowest 72 atoms held, in a cell of 1.08 nm² by 27.5 Å, with a dipole correction. Its k-mesh is 2×2 shifted for structures and 3×3 shifted for energies, which are extrapolated from a Gaussian smearing of 0.2 eV. Each energy had a search for lower electronic states. rev-vdW-DF2's also tested for a magnet, and the other methods have spin only where it found one. Wavenumbers are with the slab held still, so by the reduced mass the stretch of a bond to one of its atoms is too low, by up to about half where that atom is much the lighter. Reactants and products are each at their lowest found, and apart, from runs that aren't among those timed here. Atoms count as bonded within 1.22 times the sum of their covalent radii plus 0.1 Å, and hollows of different stacking aren't told apart.", "search": "The learned potential PET-MAD began 18 scans and 40 guesses with the bonds half made, and refined the lowest, which it also tried at 24 other places. Another learned potential climbed from 32 copies of the lowest tops. DFT tried 3 of the lowest paths, and a lower one may exist. Moves between sites and conformers are taken to be faster than the step. One calculator jumped between all these structures, which is the likely cause of any warning on its trajectory's energy.", "known_errors": ["Against 15 barriers of small molecules on Ru, Rh, Ir and NiAl, derived from measurements (three are those of functionals that match molecular beams, one of them RPBE), the mean absolute error was 0.41 eV (46% of the mean size) in rev-vdW-DF2, 0.50 (55%) in r²SCAN+rVV10, 0.35 (39%) in optB88-vdW and 0.16 (18%) in RPBE. On average rev-vdW-DF2 put the 7 from the gas 0.56 eV (77%) too low, the 5 splittings on the surface 0.29 eV (31%) too low and the 3 recombinations 0.28 eV (22%) too high. In rev-vdW-DF2, 29 differences between them of over 0.2 eV (0.87 on average) were 58% off, and 86% had the right sign. So rev-vdW-DF2 missed our pass mark (0.2 eV and 25%, with differences under 50% off and 85% right in sign). RPBE met it. Trends between faces are barely tested. No measured case had a halogen, a precursor or a large ligand, or was on Mo or a silicide.", "A random 162 steps were searched again on PET-MAD alone, about three times as hard and from another seed. In rev-vdW-DF2 its top was over 0.1 eV lower (about 14% of a typical barrier) in 24, and that much higher in 11. Only 10 of the lower ones were converged saddles that lead to the products, and those were at most 0.5 eV lower.", "As a test of the program alone, VASP made r²SCAN+rVV10 single points on the same structures for 1099 steps of smaller fragments without spin. Its barriers differed from our DFT code's by a mean 0.004 eV (0.6% of their mean size), and by at most 0.03."], "outcome": "The top is a saddle that was converged on DFT's forces, with a negative curvature along its mode. DFT relaxations from its two sides gave the structures before and after it. Those could stop at 0.05 eV/Å, so either may be a shelf and no true minimum.", "top_above_the_reactants_eV": {"rev-vdW-DF2": 0.69, "r²SCAN+rVV10": 0.74, "optB88-vdW": 0.79, "RPBE": 0.98, "range": "0.29 eV, 36% of their mean size (0.10 eV without RPBE)"}, "reaction_energy_eV": {"rev-vdW-DF2": -0.42, "r²SCAN+rVV10": -0.38, "optB88-vdW": -0.28, "RPBE": -0.06, "range": "0.36 eV, 126% of their mean size (0.14 eV without RPBE)", "signs": "agree"}, "rates": {"about": "By transition-state theory, at kT/h over the highest in free energy of the top and the two sides, with no tunnelling, diffusion or count of equivalent paths. Where two fragments meet, a constant is per site, and is to be multiplied by both coverages. The adsorbate's atoms vibrate harmonically on a rigid slab, with imaginary modes and those under 50 cm⁻¹ raised to that, which understates the entropy of what is loosely bound.", "°C": [200, 300, 400], "forward": {"rev-vdW-DF2_zero_point_change_to_the_top_eV": -0.17, "rev-vdW-DF2_prefactor_over_the_top_at_300_°C_per_s": "1.3e+12", "log10_rate_constant_per_s": {"rev-vdW-DF2": [6.5, 7.5, 8.2], "r²SCAN+rVV10": [6.1, 7.1, 7.9], "optB88-vdW": [5.5, 6.6, 7.5], "RPBE": [3.5, 5.0, 6.1], "range": [3.0, 2.5, 2.1], "range_without_RPBE": [1.0, 0.9, 0.7]}}, "backward": {"rev-vdW-DF2_zero_point_change_to_the_top_eV": 0.06, "rev-vdW-DF2_prefactor_over_the_top_at_300_°C_per_s": "6.8e+12", "log10_rate_constant_per_s": {"rev-vdW-DF2": [0.3, 2.5, 4.0], "r²SCAN+rVV10": [0.3, 2.5, 4.0], "optB88-vdW": [0.8, 2.9, 4.4], "RPBE": [1.1, 3.2, 4.6], "range": [0.8, 0.7, 0.6], "range_without_RPBE": [0.5, 0.4, 0.4]}}}, "in_rev-vdW-DF2": {"apart": {"CH3NH*": "N to 2 Mo", "CH2NH*": "C to 2 Mo; H to 1 Mo; N to 2 Mo", "H*": "H to 4 Mo"}, "along_the_path": {"before": {"eV_against_the_top_on_the_structures_mesh": -0.68, "parting_C1–H3_Å": 1.11, "bonded": "N to 2 Mo"}, "top": {"eV_against_the_top_on_the_structures_mesh": 0.0, "parting_C1–H3_Å": 1.51, "bonded": "C to 2 Mo; H to 1 Mo (×2); N to 2 Mo"}, "after": {"eV_against_the_top_on_the_structures_mesh": -1.06, "parting_C1–H3_Å": 4.09, "bonded": "C to 2 Mo; H to 1 Mo; H to 4 Mo; N to 2 Mo"}}, "at_the_top": {"bonds_to_the_slab_Å": {"C1–Mo(s)": [2.47, 2.55], "H3–Mo(s)": [1.76], "H4–Mo(s)": [1.99], "N5–Mo(s)": [2.21, 2.22]}, "own_bonds_Å": {"C1–H2": 1.11, "C1–H4": 1.17, "C1–N5": 1.44, "N5–H6": 1.03}, "bader_charge_e": -0.75, "bader_charges_e": {"C1": 0.17, "H2": 0.04, "H3": -0.12, "H4": -0.07, "N5": -1.12, "H6": 0.35}, "work_function_eV": {"clean": 4.15, "with_it": 3.75}, "d_band_centre_of_the_bonded_atoms_when_clean_eV": -0.3, "largest_move_of_a_slab_atom_Å": 0.14, "wavenumbers_cm-1": "914i 209 257 350 378 479 672 685 903 991 1022 1164 1276 1561 1816 2157 2872 3324", "structure_Å": "C1 0.00 0.00 1.61; H2 0.14 0.24 2.68; H3 0.87 1.23 1.48; H4 0.60 -1.01 1.65; N5 -1.40 -0.10 1.31; H6 -1.99 -0.07 2.15; Mo(s) 0.86 1.34 -0.27; Mo(s) 0.85 -1.52 -0.25; Mo(s) -2.05 -1.47 -0.31; Mo(s) -2.03 1.34 -0.23"}}, "run_times": ["a search for a fragment's poses with the learned potential PET-MAD (114 atoms): 293 s on 16 vCPUs (AMD EPYC).", "a search for a step's saddles with the learned potential PET-MAD (114 atoms): 1,421 s on 16 vCPUs (Intel Xeon).", "rev-vdW-DF2 search for a saddle and its ends in our DFT code, with the learned potential PET-MAD choosing the steps (114 atoms): 1,814 s on 16 vCPUs (AMD EPYC).", "rev-vdW-DF2 relaxation of a slab in our DFT code (108 atoms): 56 s on 16 vCPUs (AMD EPYC).", "rev-vdW-DF2 single point on a slab in our DFT code, with a search for lower electronic states, 3 runs (108 to 114 atoms): 31 to 1,487 s each on 16 vCPUs (AMD EPYC, Intel Xeon).", "r²SCAN+rVV10 single point on a slab in our DFT code, with a search for lower electronic states, 2 runs (108 to 114 atoms): 227 to 957 s each on 16 vCPUs (AMD EPYC, Intel Xeon).", "optB88-vdW single point on a slab in our DFT code, with a search for lower electronic states, 2 runs (108 to 114 atoms): 95 to 123 s each on 16 vCPUs (AMD EPYC, Intel Xeon).", "RPBE single point on a slab in our DFT code, with a search for lower electronic states, 2 runs (108 to 114 atoms): 66 to 122 s each on 16 vCPUs (AMD EPYC, Intel Xeon).", "searches for saddles and their ends with a learned potential, and not DFT (114 atoms): 15 s on one shared H100.", "rev-vdW-DF2 force constants of an adsorbate by finite differences in our DFT code (114 atoms): 662 s on 16 vCPUs (AMD EPYC)."]}